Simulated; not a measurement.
{"formula": "Na3BN2", "space_group": "P2_1/c", "property": "electronic permittivity and Born charges", "method": {"name": "HSE06 perturbation theory, with the ions held, on the structure from r²SCAN", "program": "our DFT code", "known_error": "In our tests of HSE06 on 19 crystals without moments, the electronic permittivity was typically 2% from the measured one, and at worst 35% too low."}, "notes": ["The indices and the reflectance, at normal incidence, hold well below the gap and above the vibrations, and the polarisability is by Clausius and Mossotti's relation. A single permittivity is a mean over directions, and the single index and the reflectance follow from the mean electronic permittivity. The principal indices are listed lowest first, and the birefringence is their spread.", "Tensors have x along a and y in the plane of a and b, and a Born tensor is that of the atom at its site's listed position, with a row for each direction of the field. An element's sites are numbered in the structure's order.", "The structure's stability wasn't tested in HSE06.", "The remaining notes are on the crystal's structure and ground state.", "The gap in r²SCAN is typically 20 to 30% too narrow, by our tests."], "structure": {"cell": {"a": 5.679, "b": 7.887, "c": 7.819, "beta": 111.3}, "sites": [["Na", "4e", 0.24, 0.0206, 0.378], ["Na", "4e", 0.2513, 0.032, 0.9917], ["Na", "4e", 0.258, 0.7084, 0.1865], ["B", "4e", 0.2141, 0.178, 0.6764], ["N", "4e", 0.0097, 0.2204, 0.1296], ["N", "4e", 0.4173, 0.075, 0.7236]], "relaxed_in": "r²SCAN", "starting_structure": "a measured one from the Crystallography Open Database"}, "values": {"electronic_permittivity": 2.99, "refractive_index": 1.73, "principal_refractive_indices": [1.662, 1.744, 1.78], "birefringence": 0.118, "reflectance_below_the_gap": 0.071, "electronic_polarisability_Å3_per_formula_unit": 7.77, "electronic_permittivity_tensor": [[3.14, 0, 0.11], [0, 3.04, 0], [0.11, 0, 2.8]], "born_charges_e": [{"site": "Na1", "mean": 1.02, "tensor": [[1.07, 0.07, -0.12], [-0.03, 1.02, 0.05], [-0.06, 0.03, 0.98]]}, {"site": "Na2", "mean": 1.04, "tensor": [[0.92, 0.07, 0.07], [0.01, 1.1, -0.03], [-0.01, 0.03, 1.11]]}, {"site": "Na3", "mean": 0.97, "tensor": [[1.03, 0.06, 0.04], [-0.05, 0.94, 0.05], [0.05, 0.02, 0.93]]}, {"site": "B", "mean": 0.75, "tensor": [[1.59, -1.52, 0.65], [-1.46, 0.82, -0.51], [0.63, -0.49, -0.17]]}, {"site": "N1", "mean": -1.89, "tensor": [[-2.26, -0.82, -0.29], [-0.76, -1.97, -0.23], [-0.27, -0.28, -1.46]]}, {"site": "N2", "mean": -1.89, "tensor": [[-2.36, 0.71, -0.35], [0.81, -1.92, 0.28], [-0.34, 0.23, -1.4]]}]}, "ground_state": {"method": "r²SCAN", "program": "our DFT code", "energy_above_hull_meV_per_atom": 0, "magnetic_order": "none"}, "notes_on_the_results": {"notes": ["The remaining notes are on the crystal's structure and ground state.", "Only estimates put some other structures of this formula higher, so one may still be lower. They rest on stored DFT results in ABINIT's r²SCAN and our DFT code's r²SCAN+rVV10, shifted by a fit to the scale of our DFT code's r²SCAN. Only the shift depends on structures that a learned potential relaxed."]}, "run_times": {"this_property": ["Our DFT code, HSE06 single point (24 atoms, 20 k-points): 19 s on 16 vCPUs (AMD EPYC).", "Our DFT code, HSE06 DFPT permittivity and Born charges with their ground state (24 atoms, 20 k-points, further k-points of its own for the field's response): 62 s on 32 vCPUs (AMD EPYC).", "Together these used 38 vCPU-minutes."]}}